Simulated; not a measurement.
{"formula": "Sr2Mg3Pd2", "space_group": "C2/m", "property": "electron–phonon coupling and superconductivity", "method": {"name": "Harmonic phonons and their coupling to the electrons by linear response in r²SCAN, without spin–orbit coupling, and then the isotropic Eliashberg equations, with an assumed μ* of 0.13, the conventional value (arXiv:cond-mat/9604124), which we take at the phonons' root mean square energy", "program": "dft", "known_error": "In our tests on 39 superconductors it gave 0.3 to 5.5 times the measured transition temperature, and typically 1.3 times, on 20 its λ was typically 1.5 times the value inferred from experiment, and a few metals that hardly superconduct, or don't, got transitions of up to 12 K."}, "notes": ["The mesh of phonons stands for a supercell 13 Å wide. The electrons' smearing of 0.4 eV, with which the phonons were calculated, can hide a weak charge-density wave. For the sums over the Fermi surface, the phonons and their coupling were interpolated onto a much denser mesh.", "A transition temperature of zero means that none was found down to 0.1 K."], "structure": {"cell": {"a": 11.308, "b": 4.36, "c": 7.951, "beta": 115.82}, "sites": [["Sr", "4i", 0.3598, 0, 0.2211], ["Mg", "2a", 0, 0, 0], ["Mg", "4i", 0.1475, 0, 0.4323], ["Pd", "4i", 0.3642, 0, 0.7912]], "relaxed_in": "r²SCAN", "starting_structure": "a calculated one from the Alexandria database"}, "values": {"electron_phonon_coupling_lambda": 0.27, "lambda_by_the_element_that_moves": {"Sr": 0.08, "Mg": 0.09, "Pd": 0.1}, "three_lowest_branches_share_of_lambda_percent": 31, "most_strongly_coupled_share_of_the_zone_that_gives_half_of_lambda_percent": 43, "superconducting_temperature_K": 0.0, "superconducting_temperature_at_other_mu_star_K": {"0.10": 0, "0.16": 0}, "superconducting_temperature_anisotropic_K": 0.0, "sommerfeld_coefficient_with_phonon_enhancement_mJ_per_K2_per_mol_of_formula_units": 11, "states_of_both_spins_at_fermi_level_per_eV_per_atom": 0.53, "plasma_energy_eV": 4.2, "root_mean_square_fermi_speed_1e6_m_per_s": 0.57, "coupling_weighted_logarithmic_mean_phonon_energy_meV": 12, "coupling_weighted_root_mean_square_phonon_energy_meV": 17, "lambda_times_mean_square_phonon_energy_meV2": 73, "phonon_energy_below_which_half_of_lambda_lies_meV": 11, "highest_phonon_energy_meV": 32}, "ground_state": {"method": "r²SCAN", "program": "dft", "energy_above_hull_meV_per_atom": 11, "magnetic_order": "none"}, "notes_on_the_results": {"notes": ["With an eighth of the points on the mesh for the Fermi surface, λ comes out within 1%. The full mesh's density of states is within 3% of the converged one. The phonons' own mesh wasn't refined. At q = (0, 0, 0.5), q = (0.5, 0.5, 0), q = (0.5, 0.5, 0.5), q = (0.5, 0.5, −0.5) and q = (1, 0, 0) in the reciprocal axes of the cell that is given, where a distortion would double the primitive cell, the phonons are merely interpolated, so an instability there could be missed."]}, "run_times": {"this_property": ["r²SCAN single point (7 atoms, 60 k-points): 7 s on 4 vCPUs (Intel Xeon).", "r²SCAN single point (7 atoms, 525 k-points): 5 s on 16 vCPUs (AMD EPYC).", "r²SCAN relaxation (7 atoms, 240 k-points, 2 steps): 10 s on 16 vCPUs (Intel Xeon).", "r²SCAN DFPT electron–phonon coupling with its ground state, Boltzmann resistivity and Eliashberg equations (7 atoms, 324 k-points, 12-point q-mesh, 6,144-point fine k- and q-mesh): 30 min on 60 vCPUs (Intel Xeon).", "Together these used 30 vCPU-hours."]}}